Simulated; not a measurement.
{"formula": "TiO(SO4)", "space_group": "C2/c", "property": "electronic permittivity and Born charges", "method": {"name": "HSE06 perturbation theory, with the ions held, on the structure from r²SCAN", "program": "dft", "known_error": "In our tests of HSE06 on 19 crystals without moments, the electronic permittivity was typically 2% from the measured one, and at worst 35% too low."}, "notes": ["The indices and the reflectance, at normal incidence, hold well below the gap and above the vibrations, and the polarisability is by Clausius and Mossotti's relation. A single permittivity is a mean over directions, and the single index and the reflectance follow from the mean electronic permittivity. The principal indices are listed lowest first, and the birefringence is their spread.", "Tensors have x along a and y in the plane of a and b, and a Born tensor is that of the atom at its site's listed position, with a row for each direction of the field. An element's sites are numbered in the structure's order.", "The structure's stability wasn't tested in HSE06.", "The remaining notes are on the crystal's structure and ground state.", "In a wide-gap oxide of Ti, V, Nb, Ta, Mo or W, the gap in r²SCAN is typically 0 to 15% below the measured edge of absorption, by our tests."], "values": {"electronic_permittivity": 3.6, "refractive_index": 1.9, "principal_refractive_indices": [1.778, 1.866, 2.038], "birefringence": 0.259, "reflectance_below_the_gap": 0.096, "electronic_polarisability_Å3_per_formula_unit": 9.32, "electronic_permittivity_tensor": [[3.46, 0, -0.45], [0, 3.48, 0], [-0.45, 0, 3.85]], "born_charges_e": [{"site": "Ti1", "mean": 6.24, "tensor": [[6.24, 0.88, -2.22], [0.74, 5.71, -0.87], [-0.64, -2.81, 6.76]]}, {"site": "Ti2", "mean": 5.83, "tensor": [[4.62, 0, -1.07], [0, 5.67, 0], [-2.42, 0, 7.21]]}, {"site": "S", "mean": 4.61, "tensor": [[4.97, 0.1, 0.23], [0.29, 4.59, -0.77], [0.05, -0.34, 4.26]]}, {"site": "O1", "mean": -2.03, "tensor": [[-3.16, 1.41, 0.32], [1.2, -1.85, -0.36], [0.14, -0.17, -1.09]]}, {"site": "O2", "mean": -1.95, "tensor": [[-2.76, 1.36, -0.27], [1.26, -1.99, 0.28], [-0.19, 0.06, -1.09]]}, {"site": "O3", "mean": -2.9, "tensor": [[-1.96, -1.6, 1.78], [-0.96, -2.56, 1.8], [1.81, 3.03, -4.17]]}, {"site": "O4", "mean": -1.93, "tensor": [[-1.22, -0.5, 0.27], [-0.66, -2.74, 1.33], [0.4, 1.16, -1.84]]}, {"site": "O5", "mean": -1.84, "tensor": [[-1.3, -0.01, -0.68], [0.06, -1.15, 0.04], [-0.68, -0.29, -3.06]]}]}, "structure": {"cell": {"a": 5.145, "b": 13.783, "c": 9.489, "beta": 89.94}, "sites": [["Ti", "4c", 0.25, 0.25, 0], ["Ti", "4e", 0, 0.0887, 0.25], ["S", "8f", 0.2499, 0.3919, 0.4331], ["O", "8f", 0.0092, 0.3481, 0.0851], ["O", "8f", 0.0515, 0.1851, 0.5912], ["O", "8f", 0.201, 0.1709, 0.1566], ["O", "8f", 0.2219, 0.0313, 0.6698], ["O", "8f", 0.2268, 0.0699, 0.4216]], "relaxed_in": "r²SCAN", "starting_structure": "a calculated one from the Materials Project"}, "ground_state": {"method": "r²SCAN", "program": "dft", "energy_above_hull_meV_per_atom": 0, "magnetic_order": "none"}, "run_times": {"this_property": ["HSE06 single point (28 atoms, 12 k-points): 17 s on 16 vCPUs (AMD EPYC).", "HSE06 DFPT permittivity and Born charges with their ground state (28 atoms, 12 k-points, further k-points of its own for the field's response): 2.1 min on 16 vCPUs (AMD EPYC).", "Together these used 38 vCPU-minutes."]}}